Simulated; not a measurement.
{"formula": "BaSr2CdBr8", "space_group": "P2/m", "property": "electric field gradients and quadrupole couplings", "method": {"name": "r²SCAN+rVV10", "program": "dft", "known_error": "In our tests on 74 crystals, 83 quadrupole couplings of various elements lay typically 10% from the measured ones, and within 25% four times in five, though small ones can be far off."}, "notes": ["The gradients are for atoms at rest. Vzz is the tensor's principal value of largest size. A coupling is the size of eQVzz/h, for the isotope's tabulated quadrupole moment Q (Stone, IAEA, INDC(NDS)-0833, 2021). A site's number counts its element's sites in the structure's order.", "The remaining notes are on the crystal's structure and ground state.", "The gap of a halide in r²SCAN+rVV10 is typically 25 to 35% too narrow, by our tests."], "structure": {"cell": {"a": 6.811, "b": 9.145, "c": 6.926, "beta": 90.08}, "sites": [["Ba", "1a", 0, 0, 0], ["Sr", "2l", 0.5, 0.2627, 0.5], ["Cd", "1b", 0, 0.5, 0], ["Br", "2m", 0.2558, 0, 0.62], ["Br", "2n", 0.2345, 0.5, 0.6623], ["Br", "4o", 0.2433, 0.2811, 0.141]], "relaxed_in": "r²SCAN+rVV10", "starting_structure": "a calculated one from the Alexandria database"}, "values": {"sites": {"Ba": {"Vzz_1e21_V_per_m2": 7.19, "asymmetry": 0.47, "isotope": "137Ba", "quadrupole_coupling_size_MHz": 41.0, "highest_NQR_line_MHz": 21.3}, "Sr": {"Vzz_1e21_V_per_m2": 1.92, "asymmetry": 0.34, "isotope": "87Sr", "quadrupole_coupling_size_MHz": 14.1, "highest_NQR_line_MHz": 2.33}, "Cd": {"Vzz_1e21_V_per_m2": 2.47, "asymmetry": 0.01}, "Br1": {"Vzz_1e21_V_per_m2": -4.98, "asymmetry": 0.38, "Vzz_axis": "at 73° to its shortest bond (to Sr)", "isotope": "79Br", "quadrupole_coupling_size_MHz": 37.2, "highest_NQR_line_MHz": 19.0}, "Br2": {"Vzz_1e21_V_per_m2": 16.7, "asymmetry": 0.71, "Vzz_axis": "towards a neighbouring Cd", "isotope": "79Br", "quadrupole_coupling_size_MHz": 124, "highest_NQR_line_MHz": 67.2}, "Br3": {"Vzz_1e21_V_per_m2": 15.7, "asymmetry": 0.65, "Vzz_axis": "towards a neighbouring Cd", "isotope": "79Br", "quadrupole_coupling_size_MHz": 117, "highest_NQR_line_MHz": 62.6}}}, "ground_state": {"method": "r²SCAN+rVV10", "program": "dft", "energy_above_hull_meV_per_atom": 89, "magnetic_order": "none"}, "notes_on_the_results": {"notes": ["By Löwdin's projections, Br1's p orbital along the axis of Vzz holds 1.86 electrons, and the two across it 1.80 each on average; Br2's p orbital along the axis of Vzz holds 1.78 electrons, and the two across it 1.87 each on average; Br3's p orbital along the axis of Vzz holds 1.79 electrons, and the two across it 1.87 each on average. These counts move charge from anions to cations, so they compare only between sites with like neighbours, and to about 0.03 electron. In our tests an imbalance of under 0.2 electron followed the gradient poorly."]}, "run_times": {"this_property": ["r²SCAN+rVV10 single point with electric field gradients (12 atoms, 96 k-points): 20 s on 16 vCPUs (Intel Xeon).", "r²SCAN+rVV10 single point (12 atoms, 96 k-points): 15 s on 16 vCPUs (Intel Xeon).", "Together these used 9.3 vCPU-minutes."]}}